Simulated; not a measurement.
{"material": "amorphous La₀.₈Zr₀.₂O₁.₆ on 4H-SiC", "family": "amorphous insulators on GaN and silicon carbide", "design": {"channel": "4H-SiC", "host": "La", "guest": "Zr", "share": 0.2, "nitrogen": 0}, "what": "one periodic stack of partly crystallised La₀.₈Zr₀.₂O₁.₆ and 4H-SiC(0001), with two interfaces", "formula": "La28Zr7C120H24O68Si120", "method": "Quenched from the melt with the learned potential PET-MAD, and partly relaxed in r²SCAN with the channel's inner planes held. The barriers use this stack's line-up, HSE06 edges for the channel, and dielectric-dependent PBE0 edges for the vibrating glass. The channel is two mirrored halves, whose backs are capped with hydrogen and face each other across a gap.", "check_against_measurements": {"summary": "Barriers for holes were compared with 18 photoemission values from three groups, mostly of simple oxides on GaN. A change of insulator within one group's values was 0.63 eV off, against 1.03 eV for predicting no change, but among the metal oxides alone it was hardly better than predicting no change. Barriers for electrons failed the same check (1.6 eV off, no better than no change), and oxynitrides, the interface's own dipole and the other properties are unchecked.", "properties": {"barrier for holes": {"bar": "missed, with an error in a change of 0.63 eV, where 0.5 was allowed and predicting no change gives 1.03", "least_change_taken_as_resolved": "0.65 eV"}}, "failed": {"barrier for electrons": "an error in a change of 1.63 eV, against a bar of 0.50 and 1.60 for predicting no change"}}, "known_limit": "Against 12 measured cases on GaN and SiC, ten of this method's conduction edges were within about 0.8 eV, as often high as low. MgO's was about 3 eV too low, and that of an oxide of Al and Ti 1.5 eV too high. So a change in the barrier for electrons between insulators was no better than predicting none.", "caveats": ["By our own rule, a cell is partly crystallised if its cations' strongest Bragg peak is over half a perfect crystal's. Glassy ones have 0.15 to 0.4 of it, and some lie between.", "The hybrid's gaps of these glasses can miss those of real films by about 2 eV either way. Silica's is 9.9 eV against a measured 8.9 (Afanas'ev and Stesmans, 2000), and MgO's barriers on GaN are 2.3 eV for holes and 0.1 for electrons, against a measured 1.2 and 2.8 (Supardan and colleagues, 2019)."], "caution": "Some of these results are doubtful; see the notes after them.", "quench_ps": 14.1, "partly_crystallised": true, "strongest_bragg_peak_of_the_cations": 0.585, "barriers_ev": {"electrons": 0.257, "holes": 2.082}, "r2scan_gap_at_one_k_point_ev": 1.303, "largest_force_left_ev_angstrom": 0.102, "structure_from_learned_potential": {"lattice_angstrom": [[9.228, 5.328, 0.0], [-9.228, 5.328, 0.0], [0.0, 0.0, 45.69]], "sites_fractional": [["Si", 0.0029, 0.5065, 0.6005], ["Si", 0.1657, 0.8345, 0.5999], ["Si", 0.999, 0.9981, 0.5993], ["Si", 0.1672, 0.3357, 0.6012], ["Si", 0.3348, 0.6739, 0.5986], ["Si", 0.3335, 0.1662, 0.6013], ["Si", 0.497, 0.5019, 0.6006], ["Si", 0.6681, 0.8329, 0.5999], ["Si", 0.5031, 0.0009, 0.5988], ["Si", 0.6722, 0.3347, 0.6003], ["Si", 0.833, 0.667, 0.6015], ["Si", 0.8335, 0.1646, 0.5989], ["C", 0.1663, 0.6696, 0.5855], ["C", 0.3341, 0.0006, 0.5868], ["C", 0.168, 0.1685, 0.5869], ["C", 0.3318, 0.5022, 0.5864], ["C", 0.5038, 0.8359, 0.5852], ["C", 0.5013, 0.3343, 0.5876], ["C", 0.6666, 0.6658, 0.587], ["C", 0.8335, 0.9992, 0.5855], ["C", 0.6685, 0.1678, 0.5856], ["C", 0.8353, 0.5027, 0.5865], ["C", 0.9988, 0.8317, 0.586], ["C", 0.0004, 0.3359, 0.5873], ["Si", 0.1661, 0.667, 0.5445], ["Si", 0.3332, 0.0001, 0.545], ["Si", 0.1672, 0.1674, 0.5452], ["Si", 0.3329, 0.5, 0.5449], ["Si", 0.5009, 0.8338, 0.5443], ["Si", 0.5001, 0.3335, 0.5454], ["Si", 0.6668, 0.6664, 0.5451], ["Si", 0.8331, 0.9996, 0.5445], ["Si", 0.667, 0.1669, 0.5445], ["Si", 0.8337, 0.5008, 0.545], ["Si", 0.9995, 0.8325, 0.5448], ["Si", 0.0003, 0.334, 0.5452], ["C", 0.1667, 0.5, 0.531], ["C", 0.3333, 0.8333, 0.531], ["C", 0.1667, 1.0, 0.531], ["C", 0.3333, 0.3333, 0.531], ["C", 0.5, 0.6667, 0.531], ["C", 0.5, 0.1667, 0.531], ["C", 0.6667, 0.5, 0.531], ["C", 0.8333, 0.8333, 0.531], ["C", 0.6667, 1.0, 0.531], ["C", 0.8333, 0.3333, 0.531], ["C", 0.0, 0.6667, 0.531], ["C", 0.0, 0.1667, 0.531], ["Si", 0.1667, 0.5, 0.4896], ["Si", 0.3333, 0.8333, 0.4896], ["Si", 0.1667, 1.0, 0.4896], ["Si", 0.3333, 0.3333, 0.4896], ["Si", 0.5, 0.6667, 0.4896], ["Si", 0.5, 0.1667, 0.4896], ["Si", 0.6667, 0.5, 0.4896], ["Si", 0.8333, 0.8333, 0.4896], ["Si", 0.6667, 1.0, 0.4896], ["Si", 0.8333, 0.3333, 0.4896], ["Si", 0.0, 0.6667, 0.4896], ["Si", 0.0, 0.1667, 0.4896], ["C", 0.1667, 0.6667, 0.4758], ["C", 0.3333, 0.0, 0.4758], ["C", 0.1667, 0.1667, 0.4758], ["C", 0.3333, 0.5, 0.4758], ["C", 0.5, 0.8333, 0.4758], ["C", 0.5, 0.3333, 0.4758], ["C", 0.6667, 0.6667, 0.4758], ["C", 0.8333, 0.0, 0.4758], ["C", 0.6667, 0.1667, 0.4758], ["C", 0.8333, 0.5, 0.4758], ["C", 0.0, 0.8333, 0.4758], ["C", 0.0, 0.3333, 0.4758], ["Si", 0.1667, 0.6667, 0.4345], ["Si", 0.3333, 0.0, 0.4345], ["Si", 0.1667, 0.1667, 0.4345], ["Si", 0.3333, 0.5, 0.4345], ["Si", 0.5, 0.8333, 0.4345], ["Si", 0.5, 0.3333, 0.4345], ["Si", 0.6667, 0.6667, 0.4345], ["Si", 0.8333, 0.0, 0.4345], ["Si", 0.6667, 0.1667, 0.4345], ["Si", 0.8333, 0.5, 0.4345], ["Si", 0.0, 0.8333, 0.4345], ["Si", 0.0, 0.3333, 0.4345], ["C", 1.0, 0.5, 0.4208], ["C", 0.1667, 0.8333, 0.4208], ["C", 0.0, 0.0, 0.4208], ["C", 0.1667, 0.3333, 0.4208], ["C", 0.3333, 0.6667, 0.4208], ["C", 0.3333, 0.1667, 0.4208], ["C", 0.5, 0.5, 0.4208], ["C", 0.6667, 0.8333, 0.4208], ["C", 0.5, 1.0, 0.4208], ["C", 0.6667, 0.3333, 0.4208], ["C", 0.8333, 0.6667, 0.4208], ["C", 0.8333, 0.1667, 0.4208], ["Si", 1.0, 0.5, 0.3794], ["Si", 0.1667, 0.8333, 0.3794], ["Si", 0.0, 0.0, 0.3794], ["Si", 0.1667, 0.3333, 0.3794], ["Si", 0.3333, 0.6667, 0.3794], ["Si", 0.3333, 0.1667, 0.3794], ["Si", 0.5, 0.5, 0.3794], ["Si", 0.6667, 0.8333, 0.3794], ["Si", 0.5, 1.0, 0.3794], ["Si", 0.6667, 0.3333, 0.3794], ["Si", 0.8333, 0.6667, 0.3794], ["Si", 0.8333, 0.1667, 0.3794], ["C", 0.1667, 0.6667, 0.3656], ["C", 0.3333, 0.0, 0.3656], ["C", 0.1667, 0.1667, 0.3656], ["C", 0.3333, 0.5, 0.3656], ["C", 0.5, 0.8333, 0.3656], ["C", 0.5, 0.3333, 0.3656], ["C", 0.6667, 0.6667, 0.3656], ["C", 0.8333, 0.0, 0.3656], ["C", 0.6667, 0.1667, 0.3656], ["C", 0.8333, 0.5, 0.3656], ["C", 0.0, 0.8333, 0.3656], ["C", 0.0, 0.3333, 0.3656], ["H", 0.1667, 0.6667, 0.3421], ["H", 0.3333, 0.0, 0.3421], ["H", 0.1667, 0.1667, 0.3421], ["H", 0.3333, 0.5, 0.3421], ["H", 0.5, 0.8333, 0.3421], ["H", 0.5, 0.3333, 0.3421], ["H", 0.6667, 0.6667, 0.3421], ["H", 0.8333, 0.0, 0.3421], ["H", 0.6667, 0.1667, 0.3421], ["H", 0.8333, 0.5, 0.3421], ["H", 0.0, 0.8333, 0.3421], ["H", 0.0, 0.3333, 0.3421], ["Si", 0.002, 0.5025, 0.998], ["Si", 0.1657, 0.8344, 0.999], ["Si", 0.9919, 0.9944, 0.9987], ["Si", 0.1625, 0.3305, 0.9986], ["Si", 0.3342, 0.6746, 0.0003], ["Si", 0.3354, 0.1672, 0.9985], ["Si", 0.4953, 0.5019, 0.9995], ["Si", 0.6643, 0.8308, 0.0024], ["Si", 0.5005, 0.0005, 0.0042], ["Si", 0.6682, 0.333, 0.9996], ["Si", 0.833, 0.6644, 0.9977], ["Si", 0.8275, 0.1583, 1.0], ["C", 0.1649, 0.6683, 0.0135], ["C", 0.3312, 0.9998, 0.0139], ["C", 0.1646, 0.1637, 0.0121], ["C", 0.3284, 0.501, 0.0132], ["C", 0.5001, 0.8342, 0.0157], ["C", 0.4999, 0.3345, 0.0129], ["C", 0.6666, 0.6637, 0.0136], ["C", 0.8316, 0.9974, 0.015], ["C", 0.6669, 0.1677, 0.0147], ["C", 0.8348, 0.5002, 0.0129], ["C", 0.998, 0.8315, 0.0128], ["C", 0.9962, 0.3315, 0.0124], ["Si", 0.1657, 0.6666, 0.0548], ["Si", 0.3329, 1.0, 0.0553], ["Si", 0.1663, 0.1661, 0.0542], ["Si", 0.3321, 0.4999, 0.0546], ["Si", 0.4998, 0.8334, 0.0562], ["Si", 0.4999, 0.3337, 0.0545], ["Si", 0.6672, 0.6656, 0.0549], ["Si", 0.8337, 0.9999, 0.0555], ["Si", 0.6668, 0.167, 0.0556], ["Si", 0.8339, 0.5004, 0.0544], ["Si", 0.9994, 0.8327, 0.0544], ["Si", 0.9995, 0.3334, 0.0543], ["C", 0.1667, 0.5, 0.0688], ["C", 0.3333, 0.8333, 0.0688], ["C", 0.1667, 1.0, 0.0688], ["C", 0.3333, 0.3333, 0.0688], ["C", 0.5, 0.6667, 0.0688], ["C", 0.5, 0.1667, 0.0688], ["C", 0.6667, 0.5, 0.0688], ["C", 0.8333, 0.8333, 0.0688], ["C", 0.6667, 1.0, 0.0688], ["C", 0.8333, 0.3333, 0.0688], ["C", 0.0, 0.6667, 0.0688], ["C", 0.0, 0.1667, 0.0688], ["Si", 0.1667, 0.5, 0.1102], ["Si", 0.3333, 0.8333, 0.1102], ["Si", 0.1667, 1.0, 0.1102], ["Si", 0.3333, 0.3333, 0.1102], ["Si", 0.5, 0.6667, 0.1102], ["Si", 0.5, 0.1667, 0.1102], ["Si", 0.6667, 0.5, 0.1102], ["Si", 0.8333, 0.8333, 0.1102], ["Si", 0.6667, 1.0, 0.1102], ["Si", 0.8333, 0.3333, 0.1102], ["Si", 0.0, 0.6667, 0.1102], ["Si", 0.0, 0.1667, 0.1102], ["C", 0.1667, 0.6667, 0.124], ["C", 0.3333, 0.0, 0.124], ["C", 0.1667, 0.1667, 0.124], ["C", 0.3333, 0.5, 0.124], ["C", 0.5, 0.8333, 0.124], ["C", 0.5, 0.3333, 0.124], ["C", 0.6667, 0.6667, 0.124], ["C", 0.8333, 0.0, 0.124], ["C", 0.6667, 0.1667, 0.124], ["C", 0.8333, 0.5, 0.124], ["C", 0.0, 0.8333, 0.124], ["C", 0.0, 0.3333, 0.124], ["Si", 0.1667, 0.6667, 0.1653], ["Si", 0.3333, 0.0, 0.1653], ["Si", 0.1667, 0.1667, 0.1653], ["Si", 0.3333, 0.5, 0.1653], ["Si", 0.5, 0.8333, 0.1653], ["Si", 0.5, 0.3333, 0.1653], ["Si", 0.6667, 0.6667, 0.1653], ["Si", 0.8333, 0.0, 0.1653], ["Si", 0.6667, 0.1667, 0.1653], ["Si", 0.8333, 0.5, 0.1653], ["Si", 0.0, 0.8333, 0.1653], ["Si", 0.0, 0.3333, 0.1653], ["C", 1.0, 0.5, 0.179], ["C", 0.1667, 0.8333, 0.179], ["C", 0.0, 0.0, 0.179], ["C", 0.1667, 0.3333, 0.179], ["C", 0.3333, 0.6667, 0.179], ["C", 0.3333, 0.1667, 0.179], ["C", 0.5, 0.5, 0.179], ["C", 0.6667, 0.8333, 0.179], ["C", 0.5, 1.0, 0.179], ["C", 0.6667, 0.3333, 0.179], ["C", 0.8333, 0.6667, 0.179], ["C", 0.8333, 0.1667, 0.179], ["Si", 1.0, 0.5, 0.2204], ["Si", 0.1667, 0.8333, 0.2204], ["Si", 0.0, 0.0, 0.2204], ["Si", 0.1667, 0.3333, 0.2204], ["Si", 0.3333, 0.6667, 0.2204], ["Si", 0.3333, 0.1667, 0.2204], ["Si", 0.5, 0.5, 0.2204], ["Si", 0.6667, 0.8333, 0.2204], ["Si", 0.5, 1.0, 0.2204], ["Si", 0.6667, 0.3333, 0.2204], ["Si", 0.8333, 0.6667, 0.2204], ["Si", 0.8333, 0.1667, 0.2204], ["C", 0.1667, 0.6667, 0.2342], ["C", 0.3333, 0.0, 0.2342], ["C", 0.1667, 0.1667, 0.2342], ["C", 0.3333, 0.5, 0.2342], ["C", 0.5, 0.8333, 0.2342], ["C", 0.5, 0.3333, 0.2342], ["C", 0.6667, 0.6667, 0.2342], ["C", 0.8333, 0.0, 0.2342], ["C", 0.6667, 0.1667, 0.2342], ["C", 0.8333, 0.5, 0.2342], ["C", 0.0, 0.8333, 0.2342], ["C", 0.0, 0.3333, 0.2342], ["H", 0.1667, 0.6667, 0.2577], ["H", 0.3333, 0.0, 0.2577], ["H", 0.1667, 0.1667, 0.2577], ["H", 0.3333, 0.5, 0.2577], ["H", 0.5, 0.8333, 0.2577], ["H", 0.5, 0.3333, 0.2577], ["H", 0.6667, 0.6667, 0.2577], ["H", 0.8333, 0.0, 0.2577], ["H", 0.6667, 0.1667, 0.2577], ["H", 0.8333, 0.5, 0.2577], ["H", 0.0, 0.8333, 0.2577], ["H", 0.0, 0.3333, 0.2577], ["La", 0.7289, 0.8023, 0.7941], ["O", 0.2482, 0.7483, 0.8291], ["O", 0.6865, 0.3351, 0.6359], ["O", 0.1608, 0.8343, 0.6362], ["Zr", 0.7543, 0.8973, 0.931], ["O", 0.3177, 0.185, 0.6967], ["O", 0.2212, 0.972, 0.8085], ["La", 0.4462, 0.9778, 0.8036], ["O", 0.6246, 0.2139, 0.9092], ["O", 0.0083, 0.5236, 0.637], ["O", 0.3323, 0.3611, 0.7952], ["O", 0.006, 0.85, 0.9044], ["Zr", 0.5996, 0.2347, 0.867], ["O", 0.0275, 0.5334, 0.79], ["La", 0.8612, 0.2929, 0.8002], ["O", 0.7475, 0.8683, 0.8478], ["La", 0.3235, 0.3631, 0.7351], ["O", 0.1145, 0.13, 0.7491], ["O", 0.6703, 0.7138, 0.9068], ["O", 0.6229, 0.0296, 0.7584], ["La", 0.4299, 0.9932, 0.9355], ["O", 0.8409, 0.6597, 0.9616], ["O", 0.5202, 0.8193, 0.6885], ["La", 0.124, 0.1281, 0.8024], ["O", 0.1557, 0.3246, 0.9628], ["O", 0.3467, 0.3652, 0.9123], ["La", 0.2755, 0.5613, 0.8041], ["O", 0.1241, 0.1109, 0.8571], ["O", 0.6694, 0.8363, 0.6359], ["La", 0.6063, 0.214, 0.7358], ["O", 0.6512, 0.8231, 0.9675], ["La", 0.8846, 0.3335, 0.6701], ["O", 0.0756, 0.3342, 0.8286], ["La", 0.0651, 0.5357, 0.7342], ["O", 0.5306, 0.3748, 0.7541], ["O", 0.2827, 0.5531, 0.7501], ["La", 0.0986, 0.1365, 0.67], ["O", 0.1015, 0.3686, 0.6994], ["La", 0.7843, 0.667, 0.868], ["O", 0.6447, 0.148, 0.6866], ["Zr", 0.5322, 0.3729, 0.799], ["O", 0.9061, 0.0816, 0.9101], ["Zr", 0.0014, 0.6914, 0.6662], ["O", 0.1786, 0.7136, 0.6924], ["La", 0.9176, 0.129, 0.8621], ["O", 0.2195, 0.7846, 0.7642], ["O", 0.446, 0.2362, 0.8356], ["Zr", 0.6649, 0.9861, 0.6624], ["O", 0.3446, 0.7046, 0.9655], ["O", 0.5891, 0.9203, 0.9137], ["La", 0.3489, 0.969, 0.672], ["O", 0.3269, 0.0789, 0.9022], ["O", 0.8866, 0.5381, 0.9044], ["La", 0.1482, 0.9311, 0.736], ["O", 0.8064, 0.1337, 0.965], ["O", 0.0131, 0.5142, 0.9618], ["O", 0.4979, 0.7805, 0.7969], ["O", 0.6753, 0.3256, 0.9642], ["La", 0.3401, 0.3545, 0.8636], ["La", 0.8645, 0.0841, 0.7397], ["La", 0.8635, 0.3034, 0.93], ["O", 0.3882, 0.9932, 0.724], ["O", 0.5011, 0.0152, 0.8541], ["O", 0.5948, 0.4244, 0.8771], ["O", 0.1981, 0.7319, 0.9037], ["O", 0.0728, 0.3828, 0.8984], ["O", 0.5136, 0.0021, 0.6349], ["La", 0.4534, 0.8125, 0.7386], ["O", 0.4831, 0.5064, 0.9642], ["La", 0.5959, 0.439, 0.9303], ["La", 0.5213, 0.8078, 0.8681], ["O", 0.8016, 0.2959, 0.8528], ["O", 0.1651, 0.3387, 0.6374], ["La", 0.7229, 0.7454, 0.6943], ["O", 0.9999, 0.8491, 0.6929], ["O", 0.1716, 0.8432, 0.963], ["O", 0.9668, 0.8213, 0.7773], ["O", 0.6568, 0.5681, 0.8157], ["La", 0.153, 0.1258, 0.9293], ["La", 0.0738, 0.5413, 0.8662], ["O", 0.9691, 0.9817, 0.9632], ["O", 0.9945, 0.99, 0.6344], ["La", 0.3149, 0.5586, 0.6695], ["Zr", 0.0189, 0.7068, 0.9307], ["O", 0.8654, 0.3061, 0.7455], ["O", 0.9884, 0.7102, 0.8422], ["O", 0.8269, 0.1525, 0.6351], ["O", 0.3452, 0.5743, 0.8587], ["O", 0.4847, 0.5028, 0.6365], ["O", 0.8641, 0.5215, 0.693], ["O", 0.7043, 0.8188, 0.74], ["O", 0.8825, 0.0732, 0.794], ["La", 0.5257, 0.3564, 0.6662], ["La", 0.2821, 0.5272, 0.9324], ["O", 0.4967, 0.5253, 0.6977], ["O", 0.3339, 0.1612, 0.6376], ["O", 0.8376, 0.6661, 0.6379], ["O", 0.6208, 0.242, 0.7926], ["Zr", 0.079, 0.7457, 0.8007], ["La", 0.204, 0.9316, 0.8652], ["O", 0.3362, 0.6959, 0.6334], ["O", 0.3436, 0.1587, 0.963], ["O", 0.8365, 0.017, 0.6891]]}, "structure_after_r2scan": {"lattice_angstrom": [[9.228, 5.328, 0.0], [-9.228, 5.328, 0.0], [0.0, 0.0, 45.69]], "sites_fractional": [["Si", 0.0031, 0.5063, 0.6001], ["Si", 0.1665, 0.8346, 0.5998], ["Si", 0.9991, 0.9985, 0.5992], ["Si", 0.1668, 0.3352, 0.6009], ["Si", 0.3347, 0.6732, 0.5985], ["Si", 0.3342, 0.1663, 0.601], ["Si", 0.498, 0.5016, 0.6003], ["Si", 0.6682, 0.8331, 0.5997], ["Si", 0.5025, 0.0003, 0.5985], ["Si", 0.6733, 0.3348, 0.5997], ["Si", 0.8336, 0.6675, 0.6015], ["Si", 0.833, 0.1645, 0.5983], ["C", 0.1669, 0.6696, 0.5855], ["C", 0.3342, 0.0005, 0.5866], ["C", 0.1683, 0.1684, 0.5869], ["C", 0.3324, 0.5019, 0.5864], ["C", 0.5036, 0.8354, 0.5852], ["C", 0.5021, 0.3344, 0.5874], ["C", 0.6672, 0.6662, 0.587], ["C", 0.8337, 0.9992, 0.5853], ["C", 0.6679, 0.1671, 0.5853], ["C", 0.836, 0.5034, 0.5863], ["C", 0.9995, 0.8323, 0.5862], ["C", 0.0002, 0.3357, 0.5871], ["Si", 0.1661, 0.6671, 0.5445], ["Si", 0.3331, 0.9999, 0.5449], ["Si", 0.1672, 0.1672, 0.5452], ["Si", 0.3329, 0.5, 0.545], ["Si", 0.501, 0.8337, 0.5444], ["Si", 0.5002, 0.3334, 0.5454], ["Si", 0.667, 0.6665, 0.5452], ["Si", 0.833, 0.9995, 0.5445], ["Si", 0.6667, 0.1667, 0.5444], ["Si", 0.834, 0.5011, 0.545], ["Si", 0.9995, 0.8324, 0.5449], ["Si", 0.0002, 0.334, 0.5451], ["C", 0.1667, 0.5, 0.531], ["C", 0.3333, 0.8333, 0.531], ["C", 0.1667, 1.0, 0.531], ["C", 0.3333, 0.3333, 0.531], ["C", 0.5, 0.6667, 0.531], ["C", 0.5, 0.1667, 0.531], ["C", 0.6667, 0.5, 0.531], ["C", 0.8333, 0.8333, 0.531], ["C", 0.6667, 1.0, 0.531], ["C", 0.8333, 0.3333, 0.531], ["C", 0.0, 0.6667, 0.531], ["C", 0.0, 0.1667, 0.531], ["Si", 0.1667, 0.5, 0.4896], ["Si", 0.3333, 0.8333, 0.4896], ["Si", 0.1667, 1.0, 0.4896], ["Si", 0.3333, 0.3333, 0.4896], ["Si", 0.5, 0.6667, 0.4896], ["Si", 0.5, 0.1667, 0.4896], ["Si", 0.6667, 0.5, 0.4896], ["Si", 0.8333, 0.8333, 0.4896], ["Si", 0.6667, 1.0, 0.4896], ["Si", 0.8333, 0.3333, 0.4896], ["Si", 0.0, 0.6667, 0.4896], ["Si", 0.0, 0.1667, 0.4896], ["C", 0.1667, 0.6667, 0.4758], ["C", 0.3333, 0.0, 0.4758], ["C", 0.1667, 0.1667, 0.4758], ["C", 0.3333, 0.5, 0.4758], ["C", 0.5, 0.8333, 0.4758], ["C", 0.5, 0.3333, 0.4758], ["C", 0.6667, 0.6667, 0.4758], ["C", 0.8333, 0.0, 0.4758], ["C", 0.6667, 0.1667, 0.4758], ["C", 0.8333, 0.5, 0.4758], ["C", 0.0, 0.8333, 0.4758], ["C", 0.0, 0.3333, 0.4758], ["Si", 0.1667, 0.6667, 0.4345], ["Si", 0.3333, 0.0, 0.4345], ["Si", 0.1667, 0.1667, 0.4345], ["Si", 0.3333, 0.5, 0.4345], ["Si", 0.5, 0.8333, 0.4345], ["Si", 0.5, 0.3333, 0.4345], ["Si", 0.6667, 0.6667, 0.4345], ["Si", 0.8333, 0.0, 0.4345], ["Si", 0.6667, 0.1667, 0.4345], ["Si", 0.8333, 0.5, 0.4345], ["Si", 0.0, 0.8333, 0.4345], ["Si", 0.0, 0.3333, 0.4345], ["C", 1.0, 0.5, 0.4208], ["C", 0.1667, 0.8333, 0.4208], ["C", 0.0, 0.0, 0.4208], ["C", 0.1667, 0.3333, 0.4208], ["C", 0.3333, 0.6667, 0.4208], ["C", 0.3333, 0.1667, 0.4208], ["C", 0.5, 0.5, 0.4208], ["C", 0.6667, 0.8333, 0.4208], ["C", 0.5, 1.0, 0.4208], ["C", 0.6667, 0.3333, 0.4208], ["C", 0.8333, 0.6667, 0.4208], ["C", 0.8333, 0.1667, 0.4208], ["Si", 1.0, 0.5, 0.3794], ["Si", 0.1667, 0.8333, 0.3794], ["Si", 0.0, 0.0, 0.3794], ["Si", 0.1667, 0.3333, 0.3794], ["Si", 0.3333, 0.6667, 0.3794], ["Si", 0.3333, 0.1667, 0.3794], ["Si", 0.5, 0.5, 0.3794], ["Si", 0.6667, 0.8333, 0.3794], ["Si", 0.5, 1.0, 0.3794], ["Si", 0.6667, 0.3333, 0.3794], ["Si", 0.8333, 0.6667, 0.3794], ["Si", 0.8333, 0.1667, 0.3794], ["C", 0.1667, 0.6667, 0.3656], ["C", 0.3333, 0.0, 0.3656], ["C", 0.1667, 0.1667, 0.3656], ["C", 0.3333, 0.5, 0.3656], ["C", 0.5, 0.8333, 0.3656], ["C", 0.5, 0.3333, 0.3656], ["C", 0.6667, 0.6667, 0.3656], ["C", 0.8333, 0.0, 0.3656], ["C", 0.6667, 0.1667, 0.3656], ["C", 0.8333, 0.5, 0.3656], ["C", 0.0, 0.8333, 0.3656], ["C", 0.0, 0.3333, 0.3656], ["H", 0.1667, 0.6667, 0.3421], ["H", 0.3333, 0.0, 0.3421], ["H", 0.1667, 0.1667, 0.3421], ["H", 0.3333, 0.5, 0.3421], ["H", 0.5, 0.8333, 0.3421], ["H", 0.5, 0.3333, 0.3421], ["H", 0.6667, 0.6667, 0.3421], ["H", 0.8333, 0.0, 0.3421], ["H", 0.6667, 0.1667, 0.3421], ["H", 0.8333, 0.5, 0.3421], ["H", 0.0, 0.8333, 0.3421], ["H", 0.0, 0.3333, 0.3421], ["Si", 0.0007, 0.5006, 0.998], ["Si", 0.1637, 0.8313, 0.9989], ["Si", 0.9919, 0.9934, 0.9987], ["Si", 0.1622, 0.3294, 0.9982], ["Si", 0.3321, 0.6722, 0.9999], ["Si", 0.3363, 0.1678, 0.9983], ["Si", 0.4958, 0.5013, 0.9992], ["Si", 0.6659, 0.8301, 0.0022], ["Si", 0.501, 0.9993, 0.01], ["Si", 0.668, 0.3332, 0.9996], ["Si", 0.833, 0.6636, 0.9977], ["Si", 0.8272, 0.1566, 0.0], ["C", 0.1643, 0.6668, 0.0135], ["C", 0.3319, 0.9986, 0.0133], ["C", 0.1651, 0.163, 0.0118], ["C", 0.3287, 0.5003, 0.0128], ["C", 0.4998, 0.8321, 0.0156], ["C", 0.5, 0.3341, 0.0128], ["C", 0.6665, 0.6632, 0.0135], ["C", 0.8316, 0.9966, 0.015], ["C", 0.6667, 0.1671, 0.0149], ["C", 0.8343, 0.4993, 0.013], ["C", 0.9982, 0.831, 0.0128], ["C", 0.9958, 0.33, 0.0121], ["Si", 0.165, 0.6657, 0.0547], ["Si", 0.3321, 0.9996, 0.0559], ["Si", 0.1664, 0.1664, 0.054], ["Si", 0.3317, 0.4995, 0.0544], ["Si", 0.4999, 0.8323, 0.0567], ["Si", 0.4999, 0.3342, 0.0544], ["Si", 0.6675, 0.6655, 0.0547], ["Si", 0.8341, 0.9996, 0.0554], ["Si", 0.6676, 0.1677, 0.0563], ["Si", 0.8337, 0.5006, 0.0543], ["Si", 0.9989, 0.832, 0.0543], ["Si", 0.9996, 0.3329, 0.0541], ["C", 0.1667, 0.5, 0.0688], ["C", 0.3333, 0.8333, 0.0688], ["C", 0.1667, 1.0, 0.0688], ["C", 0.3333, 0.3333, 0.0688], ["C", 0.5, 0.6667, 0.0688], ["C", 0.5, 0.1667, 0.0688], ["C", 0.6667, 0.5, 0.0688], ["C", 0.8333, 0.8333, 0.0688], ["C", 0.6667, 1.0, 0.0688], ["C", 0.8333, 0.3333, 0.0688], ["C", 0.0, 0.6667, 0.0688], ["C", 0.0, 0.1667, 0.0688], ["Si", 0.1667, 0.5, 0.1102], ["Si", 0.3333, 0.8333, 0.1102], ["Si", 0.1667, 1.0, 0.1102], ["Si", 0.3333, 0.3333, 0.1102], ["Si", 0.5, 0.6667, 0.1102], ["Si", 0.5, 0.1667, 0.1102], ["Si", 0.6667, 0.5, 0.1102], ["Si", 0.8333, 0.8333, 0.1102], ["Si", 0.6667, 1.0, 0.1102], ["Si", 0.8333, 0.3333, 0.1102], ["Si", 0.0, 0.6667, 0.1102], ["Si", 0.0, 0.1667, 0.1102], ["C", 0.1667, 0.6667, 0.124], ["C", 0.3333, 0.0, 0.124], ["C", 0.1667, 0.1667, 0.124], ["C", 0.3333, 0.5, 0.124], ["C", 0.5, 0.8333, 0.124], ["C", 0.5, 0.3333, 0.124], ["C", 0.6667, 0.6667, 0.124], ["C", 0.8333, 0.0, 0.124], ["C", 0.6667, 0.1667, 0.124], ["C", 0.8333, 0.5, 0.124], ["C", 0.0, 0.8333, 0.124], ["C", 0.0, 0.3333, 0.124], ["Si", 0.1667, 0.6667, 0.1653], ["Si", 0.3333, 0.0, 0.1653], ["Si", 0.1667, 0.1667, 0.1653], ["Si", 0.3333, 0.5, 0.1653], ["Si", 0.5, 0.8333, 0.1653], ["Si", 0.5, 0.3333, 0.1653], ["Si", 0.6667, 0.6667, 0.1653], ["Si", 0.8333, 0.0, 0.1653], ["Si", 0.6667, 0.1667, 0.1653], ["Si", 0.8333, 0.5, 0.1653], ["Si", 0.0, 0.8333, 0.1653], ["Si", 0.0, 0.3333, 0.1653], ["C", 1.0, 0.5, 0.179], ["C", 0.1667, 0.8333, 0.179], ["C", 0.0, 0.0, 0.179], ["C", 0.1667, 0.3333, 0.179], ["C", 0.3333, 0.6667, 0.179], ["C", 0.3333, 0.1667, 0.179], ["C", 0.5, 0.5, 0.179], ["C", 0.6667, 0.8333, 0.179], ["C", 0.5, 1.0, 0.179], ["C", 0.6667, 0.3333, 0.179], ["C", 0.8333, 0.6667, 0.179], ["C", 0.8333, 0.1667, 0.179], ["Si", 1.0, 0.5, 0.2204], ["Si", 0.1667, 0.8333, 0.2204], ["Si", 0.0, 0.0, 0.2204], ["Si", 0.1667, 0.3333, 0.2204], ["Si", 0.3333, 0.6667, 0.2204], ["Si", 0.3333, 0.1667, 0.2204], ["Si", 0.5, 0.5, 0.2204], ["Si", 0.6667, 0.8333, 0.2204], ["Si", 0.5, 1.0, 0.2204], ["Si", 0.6667, 0.3333, 0.2204], ["Si", 0.8333, 0.6667, 0.2204], ["Si", 0.8333, 0.1667, 0.2204], ["C", 0.1667, 0.6667, 0.2342], ["C", 0.3333, 0.0, 0.2342], ["C", 0.1667, 0.1667, 0.2342], ["C", 0.3333, 0.5, 0.2342], ["C", 0.5, 0.8333, 0.2342], ["C", 0.5, 0.3333, 0.2342], ["C", 0.6667, 0.6667, 0.2342], ["C", 0.8333, 0.0, 0.2342], ["C", 0.6667, 0.1667, 0.2342], ["C", 0.8333, 0.5, 0.2342], ["C", 0.0, 0.8333, 0.2342], ["C", 0.0, 0.3333, 0.2342], ["H", 0.1667, 0.6667, 0.2577], ["H", 0.3333, 0.0, 0.2577], ["H", 0.1667, 0.1667, 0.2577], ["H", 0.3333, 0.5, 0.2577], ["H", 0.5, 0.8333, 0.2577], ["H", 0.5, 0.3333, 0.2577], ["H", 0.6667, 0.6667, 0.2577], ["H", 0.8333, 0.0, 0.2577], ["H", 0.6667, 0.1667, 0.2577], ["H", 0.8333, 0.5, 0.2577], ["H", 0.0, 0.8333, 0.2577], ["H", 0.0, 0.3333, 0.2577], ["La", 0.7384, 0.7995, 0.7941], ["O", 0.2521, 0.7405, 0.8294], ["O", 0.691, 0.3354, 0.6352], ["O", 0.1627, 0.8345, 0.6363], ["Zr", 0.7525, 0.8852, 0.9309], ["O", 0.325, 0.1823, 0.6962], ["O", 0.2219, 0.9631, 0.8088], ["La", 0.4488, 0.9738, 0.8035], ["O", 0.6269, 0.2047, 0.9089], ["O", 0.0096, 0.5235, 0.6366], ["O", 0.3426, 0.3619, 0.7944], ["O", 0.0018, 0.8393, 0.9049], ["Zr", 0.6046, 0.2282, 0.8668], ["O", 0.0307, 0.5251, 0.7897], ["La", 0.8674, 0.2841, 0.7999], ["O", 0.7534, 0.8622, 0.8474], ["La", 0.3343, 0.3606, 0.7347], ["O", 0.1257, 0.1264, 0.7492], ["O", 0.6671, 0.7014, 0.907], ["O", 0.6358, 0.0281, 0.7592], ["La", 0.4245, 0.9804, 0.9349], ["O", 0.8408, 0.6589, 0.9616], ["O", 0.5234, 0.8205, 0.6881], ["La", 0.1371, 0.1279, 0.8026], ["O", 0.1555, 0.3231, 0.9623], ["O", 0.3479, 0.3547, 0.9123], ["La", 0.2833, 0.5585, 0.8035], ["O", 0.1278, 0.1033, 0.8581], ["O", 0.6695, 0.8369, 0.6359], ["La", 0.6168, 0.211, 0.7358], ["O", 0.6487, 0.8209, 0.9674], ["La", 0.8949, 0.3318, 0.6695], ["O", 0.0868, 0.3314, 0.8289], ["La", 0.0742, 0.5315, 0.7337], ["O", 0.5376, 0.3669, 0.7543], ["O", 0.2923, 0.5506, 0.7496], ["La", 0.1055, 0.1362, 0.6693], ["O", 0.1161, 0.3706, 0.6987], ["La", 0.7874, 0.6593, 0.8683], ["O", 0.6434, 0.1525, 0.6853], ["Zr", 0.5412, 0.3709, 0.7992], ["O", 0.9018, 0.0717, 0.9101], ["Zr", 0.0044, 0.6886, 0.6658], ["O", 0.1802, 0.7183, 0.6934], ["La", 0.9207, 0.1198, 0.8621], ["O", 0.2271, 0.7785, 0.7651], ["O", 0.4478, 0.231, 0.8347], ["Zr", 0.6655, 0.989, 0.6619], ["O", 0.3451, 0.7052, 0.9651], ["O", 0.5838, 0.9057, 0.9138], ["La", 0.3512, 0.9693, 0.6723], ["O", 0.3265, 0.0649, 0.903], ["O", 0.8871, 0.5288, 0.9048], ["La", 0.152, 0.9221, 0.7359], ["O", 0.7977, 0.1287, 0.9653], ["O", 0.0108, 0.512, 0.9618], ["O", 0.506, 0.7781, 0.7976], ["O", 0.6758, 0.3215, 0.9644], ["La", 0.3405, 0.3475, 0.8636], ["La", 0.8753, 0.0775, 0.7394], ["La", 0.8661, 0.2979, 0.9302], ["O", 0.3963, 0.9923, 0.7254], ["O", 0.504, 0.01, 0.8536], ["O", 0.5977, 0.4158, 0.8767], ["O", 0.2004, 0.7272, 0.9045], ["O", 0.0785, 0.3756, 0.8991], ["O", 0.5118, 0.0002, 0.6347], ["La", 0.4646, 0.8112, 0.7388], ["O", 0.4851, 0.5041, 0.9638], ["La", 0.5935, 0.4276, 0.9302], ["La", 0.5249, 0.8026, 0.8674], ["O", 0.8056, 0.285, 0.8529], ["O", 0.1638, 0.3378, 0.6372], ["La", 0.729, 0.7483, 0.6914], ["O", 0.0022, 0.8493, 0.6925], ["O", 0.1711, 0.8419, 0.9629], ["O", 0.9709, 0.8082, 0.7766], ["O", 0.666, 0.5663, 0.8154], ["La", 0.1521, 0.1185, 0.9295], ["La", 0.0788, 0.5321, 0.8666], ["O", 0.9679, 0.9793, 0.9633], ["O", 0.9931, 0.9907, 0.6343], ["La", 0.3261, 0.5572, 0.6684], ["Zr", 0.0175, 0.6973, 0.9314], ["O", 0.8776, 0.3005, 0.7447], ["O", 0.9918, 0.7011, 0.8423], ["O", 0.8251, 0.1517, 0.6344], ["O", 0.3486, 0.5688, 0.8604], ["O", 0.4875, 0.5008, 0.6363], ["O", 0.8713, 0.5165, 0.6924], ["O", 0.7139, 0.8187, 0.7387], ["O", 0.8953, 0.0681, 0.7944], ["La", 0.5351, 0.3543, 0.6657], ["La", 0.2913, 0.5251, 0.9321], ["O", 0.5076, 0.5251, 0.6971], ["O", 0.3356, 0.1616, 0.6373], ["O", 0.8386, 0.667, 0.6381], ["O", 0.6305, 0.2399, 0.793], ["Zr", 0.082, 0.7363, 0.8007], ["La", 0.2021, 0.9196, 0.8656], ["O", 0.3355, 0.6933, 0.6335], ["O", 0.3461, 0.1563, 0.9628], ["O", 0.8415, 0.0275, 0.6883]]}, "definitions": "The barrier for holes is the channel's valence edge less the insulator's, and that for electrons is the insulator's conduction edge less the channel's. By our own rule, the glass's valence edge passes over one filled level for every 20 anions, which in oxides usually puts it 0.2 to 0.7 eV under the highest, and with nitrogen can put it further. Its conduction edge passes over up to as many empty levels that are spread over fewer than ten atoms.", "notes_on_the_results": {"caveats": ["Half or more of this design's stacks partly crystallised, so its mean barriers aren't those of a wholly amorphous insulator."]}, "run_times": ["r²SCAN and HSE06 on the channel's crystal (8 atoms): 8 s on 16 vCPUs (Intel Xeon).", "melt, quench and vibrations of the glass with PET-MAD, 6 runs (91 atoms): 1,679 to 1,784 s each on 4 vCPUs (AMD EPYC).", "r²SCAN relaxation of the glass in the DFT code, 6 runs (91 atoms): 136 to 759 s each on 16 vCPUs (AMD EPYC, Intel Xeon).", "levels of the glass in the DFT code, once with HSE06 and twice with dielectric-dependent PBE0, 6 runs (91 atoms): 269 to 463 s each on 16 vCPUs (AMD EPYC, Intel Xeon).", "melt and quench of the insulator on the channel with PET-MAD, 10 runs (271 atoms): 779 to 1,864 s each on 16 vCPUs (AMD EPYC, Intel Xeon).", "r²SCAN relaxation of the stack in the DFT code, 10 runs (367 atoms): 236 to 747 s each on 16 vCPUs (AMD EPYC, Intel Xeon)."]}